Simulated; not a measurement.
{"formula": "KCl", "space_group": "Fm-3m", "property": "the elastic constants, and the bulk, shear and Young's moduli, in HSE06", "method": {"name": "small strains in HSE06, starting from the crystal as relaxed in HSE06", "program": "dft", "run_in": "HSE06", "as_run": ["The DFT code strained the relaxed crystal in HSE06. Its stresses are corrected for a coarse k-mesh by runs of r²SCAN."], "in_general": "The crystal is relaxed in HSE06, with D3 dispersion if its ground state is in HSE06+D3 or has layers, chains or molecules, and strained slightly along each independent direction, in its magnetic order. Each cell's atoms are relaxed on a coarse k-mesh, and r²SCAN's change of stress on a fine one corrects for that, except in magnetic, correlated or nearly gapless insulators. The moduli are Hill's means at 0 K. The DFT code relaxes the crystal and each strained cell's atoms, and gives the stresses. Our own scripts combine them and fit the constants."}, "notes": ["The DFT code strained the relaxed crystal in HSE06. Its stresses are corrected for a coarse k-mesh by runs of r²SCAN."], "values": {"bulk_modulus_in_HSE06_in_GPa": 17, "shear_modulus_in_HSE06_in_GPa": 10, "Young's_modulus_in_HSE06_in_GPa": 25}, "structure": {"cell": {"a": 6.344}, "sites": [["K", "4a", 0, 0, 0], ["Cl", "4b", 0.5, 0.5, 0.5]], "relaxed_in": "HSE06", "starting_structure": "a measured one from the Crystallography Open Database"}, "notes_on_the_results": {"notes": ["Elastic constants in GPa (atoms relaxed under strains of about 1%): C₁₁ = 39.0, C₁₂ = 6.4, C₄₄ = 6.8.", "A polycrystal, by Hill's mean: bulk modulus 17.3 GPa, shear modulus 9.7 GPa, Young's modulus 24.6 GPa, Poisson's ratio 0.26.", "Held at the hybrid's lattice and not its own, and with its atoms relaxed, r²SCAN gives a bulk modulus of 17.0 GPa and a shear modulus of 10.0 GPa."]}, "run_times": {"this_calculation": ["r²SCAN relaxation in a fixed cell for the elastic constants, 3 runs (2 atoms, 7×7×7 k-mesh, 1 step): 4 to 8 s each on 4 vCPUs (Intel Xeon), summing to 19 s.", "HSE06 relaxation in a fixed cell for the elastic constants, 2 runs (2 atoms, 4×4×4 k-mesh, 1 step): 3 to 4 s each on 16 vCPUs (Intel Xeon).", "r²SCAN single point for the elastic constants, 4 runs (2 atoms): from 5 s to 10 s (both of those: 7×7×7 k-mesh) on 4 vCPUs (Intel Xeon), summing to 28 s.", "Together these used 5.0 vCPU-minutes."]}}